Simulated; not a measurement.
{"formula": "Cs2GaNpCl6", "space_group": "Fm-3m", "property": "effective masses", "method": {"name": "r²SCAN+rVV10 without spin–orbit coupling or phonons, as the bare bands' conductivity masses, averaged over each edge's carriers at 300 K", "program": "The DFT code and BoltzTraP2 26.3.1"}, "notes": ["The distance to the next band is the least at one k-point, among the states within 0.1 eV of the edge.", "The masses are averaged over magnetic domains.", "The moments are held in their order, which a real crystal may have lost at 300 K. Another order, even of nearly the same energy, can halve or double a heavy mass.", "Values are capped at 50 mₑ. A heavier mass is only rough, and the interpolation's noise can make it far too light.", "In reality an actinide's 5f bands are much changed by spin–orbit coupling and by correlation, which are left out, so the figures for any edge that is made of them are only a rough guide.", "The remaining notes are on the crystal's structure and ground state.", "A partly filled 5f shell has several states in r²SCAN, and a calculation can end in one that is up to 0.1 eV per atom above the lowest, with another gap and another ranking of the magnetic orders.", "The ground state's moments on neptunium are the spins alone, without the orbital moments that spin–orbit coupling brings. The real moments on neptunium, and their order, may be quite different, or they may vanish.", "r²SCAN puts the filled 5f levels of neptunium too high and the empty ones too low, so the real gap may be much wider than r²SCAN's, as it was by 1.5 to 2 eV in our tests of three dioxides.", "With spin–orbit coupling a gap in r²SCAN+rVV10 is usually too narrow, so it needn't be nearer the real one than the gap without.", "r²SCAN+rVV10 can choose the wrong magnetic order, or give one to a crystal that really has none."], "caution": "Some of these results are doubtful; see the notes after them.", "values": {"electron_mass_mₑ": "over 50", "electron_density_of_states_mass_mₑ": 30, "effective_density_of_conduction_states_at_300_K_per_cm3": 4.2e+21, "distance_to_the_next_conduction_band_of_its_spin_eV": 0.0, "hole_mass_mₑ": 21, "hole_density_of_states_mass_mₑ": 11, "effective_density_of_valence_states_at_300_K_per_cm3": 8.7e+20, "distance_to_the_next_valence_band_of_its_spin_eV": 0.0}, "structure": {"cell": {"a": 11.128}, "sites": [["Cs", "8c", 0.25, 0.25, 0.25], ["Ga", "4a", 0, 0, 0], ["Np", "4b", 0.5, 0.5, 0.5], ["Cl", "24e", 0.2561, 0, 0]], "relaxed_in": "r²SCAN+rVV10", "starting_structure": "a calculated one from the Alexandria database"}, "ground_state": {"method": "r²SCAN+rVV10", "program": "dft", "energy_above_hull_meV_per_atom": 110, "magnetic_order": "antiferromagnetic", "kind_of_order_is_decided_in_this_method": false}, "notes_on_the_results": {"notes": ["Electrons: 650 mₑ in all directions. Their density-of-states mass, with all bands and valleys, is 30.2 mₑ. At the edge's own wavevector, the next band of its spin lies 0.02 eV higher. Among the states within 0.1 eV of the edge, that vertical distance falls to zero.", "HSE06 puts a band edge in another valley, so the masses may differ from these.", "The gap of these bands, 1.88 eV, is well under HSE06's, 3.44, so their edges may be other states than the real ones, or have other shapes.", "The magnetic cell is twice as large as the crystal's primitive cell. That folds the bands, so the next band can be the same one, brought from another wavevector.", "A check of the slopes at some points suggests that the interpolation makes the electrons about 12% too heavy.", "The remaining notes are on the crystal's structure and ground state.", "In its magnetic order, a distortion strains the crystal by up to 0.6% and shifts atoms by up to 0.06 Å, which is averaged out in the structure that is given.", "Its orders lie further apart than couplings of spins could put them, mostly by their fillings of the 5f orbitals, so the order is in doubt."], "on_the_method": {"known_error": "We have no test on magnets or on bands as narrow as its electrons' and holes', whose masses depend strongly on the functional, and whose real carriers often hop as small polarons."}}, "run_times": {"this_property": ["r²SCAN+rVV10 single point with band energies, 4 runs (20 atoms, 16 k-points, spin-polarised): from 63 s (bands at 16 k-points) to 5.3 min (bands at 320 k-points) on 16 vCPUs, summing to 13 min.", "BoltzTraP2, band interpolation and Boltzmann transport (20 atoms, 14 bands, 28 irreducible k-points): 4 s on 4 vCPUs (AMD EPYC).", "Together these used 3.5 vCPU-hours."]}}